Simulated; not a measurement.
{"formula": "TlCmS2", "space_group": "R-3m", "property": "relaxed structure and formation energy", "method": {"name": "r²SCAN+rVV10", "program": "dft", "known_error": "On compounds of Pa to Cm in our tests, with or without rVV10, it missed over 50 measured formation enthalpies by 0.07 to 0.08 eV per atom and 147 volumes by 2.2% on average."}, "notes": ["DFT took every step of the relaxation. No distortion of lower symmetry was looked for, except any that an order of spins or orbitals brings, so the crystal may be unstable against one.", "The values with spin–orbit coupling rest on a further run, with no atom moved and the spins started along c. All the others leave it out. With Pa to Cm we haven't tested the coupling's effect on the formation energy against measurement, and it can differ much between functionals and between programs.", "The hull is built from a list of measured and predicted phases of these elements, in the same method. Most of those were relaxed by a learned potential and then loosely by DFT, which in a few left the potential's cell as it was.", "In our tests the cohesive energies of Th to Cm missed by up to 1 eV per atom.", "Without spin–orbit coupling, which lowers free atoms of Tl, Pb, Bi and Po, the cohesive energy is too high.", "The density takes Cm's mass number as 247.", "Our list of phases has no other structure of this formula, so none was compared.", "Nearly all the compounds of Cm from which the hull is built are copies of like elements' compounds, so a missing competing phase is likelier than usual.", "Curium has no stable isotope, so this crystal is radioactive.", "A non-collinear magnetic order, of which none was calculated, may be lower.", "Its gap is called direct or indirect in the zone of the magnetic cell, which is twice as large as the crystal's primitive cell and folds its bands.", "The gap in r²SCAN+rVV10 is typically 20 to 30% too narrow, by our tests.", "With spin–orbit coupling a gap in r²SCAN+rVV10 is usually too narrow, so it needn't be nearer the real one than the gap without.", "r²SCAN+rVV10 can choose the wrong magnetic order, or give one to a crystal that really has none."], "caution": "Some of these results are doubtful; see the notes after them.", "values": {"formation_energy_eV_per_atom": -1.615, "energy_above_hull_meV_per_atom": 0, "cohesive_energy_eV_per_atom": 4.78, "band_gap_eV": 1.76, "gap_is_direct": false, "least_direct_gap_eV": 1.89, "density_g_per_cm3": 7.99, "volume_Å3_per_atom": 26.79, "magnetic_order": "antiferromagnetic", "kind_of_order_is_decided_in_this_method": true, "net_moment_μB_per_formula_unit": 0.0, "formation_energy_with_spin_orbit_eV_per_atom": -1.562, "band_gap_with_spin_orbit_eV": 1.65, "dimensions_of_bonding": 3, "is_polar": false, "nearest_neighbours_Å": {"Cm–S": 2.8, "Tl–S": 3.23}, "neighbours": {"Tl": "6 S at 3.23 Å [TlS₆ octahedron, angles 78 to 102°]", "Cm": "6 S at 2.80 Å [CmS₆ octahedron, angles 86 to 94°]", "S": "3 Cm at 2.80 Å and 3 Tl at 3.23 Å"}, "lowest_mixture_of_other_formulas": [{"formula": "Tl3CmS3", "space_group": "P2_1/m", "share_of_atoms": 0.583, "formation_energy_eV_per_atom": -1.107, "structure_is_by_analogy": true}, {"formula": "Cm2S3", "space_group": "Pnma", "share_of_atoms": 0.417, "formation_energy_eV_per_atom": -2.291, "structure_is_by_analogy": true}], "energy_above_that_mixture_meV_per_atom": -15}, "structure": {"cell": {"a": 4.078, "c": 22.317}, "sites": [["Tl", "3a", 0, 0, 0], ["Cm", "3b", 0, 0, 0.5], ["S", "6c", 0, 0, 0.2345]], "relaxed_in": "r²SCAN+rVV10", "before_relaxation": {"source": "a guess, made by putting other elements into another crystal's structure, with its cell estimated from like compounds, by learned potentials and a fit to DFT's volumes", "space_group": "R-3m", "cell": {"a": 4.078, "c": 22.823}, "sites": [["Tl", "3a", 0, 0, 0], ["Cm", "3b", 0, 0, 0.5], ["S", "6c", 0, 0, 0.2342]]}}, "notes_on_the_results": {"notes": ["Through its 6 S, Tl shares edges with 6 Tl and 6 Cm, and corners with 6 Cm. Through its 6 S, Cm shares edges with 6 Tl and 6 Cm, and corners with 6 Tl.", "The formation energy is relative to hcp Tl, antiferromagnetic distorted double hcp Cm and orthorhombic S₈.", "The relaxed crystal is itself among the listed phases, one built by analogy with a form of TlSmS₂.", "In rougher runs, whose k-points may differ, another magnetic order lies only 0.8 meV per Cm above the one that is given, and has a gap in r²SCAN+rVV10 that is about 0.4 eV wider."]}, "run_times": {"relaxation_and_ground_state": ["r²SCAN+rVV10 single point, 8 runs (spin-polarised): from 11 s (4 atoms, 98 k-points, light settings) to 24 s (4 atoms, 100 k-points) on 4 vCPUs (Intel Xeon), summing to 2.1 min.", "r²SCAN+rVV10 single point (16 atoms, 36 k-points, spin-polarised, light settings): 19 s on 16 vCPUs (Intel Xeon).", "r²SCAN+rVV10 relaxation (4 atoms, 100 k-points, spin-polarised, 8 steps): 76 s on 4 vCPUs (Intel Xeon).", "r²SCAN+rVV10 relaxation, 2 runs (spin-polarised): 18 s (4 atoms, 392 k-points, 2 steps) and 59 s (8 atoms, 196 k-points, 4 steps) on 16 vCPUs (Intel Xeon).", "r²SCAN+rVV10 single point with band energies, 3 runs (8 atoms, 196 k-points, spin-polarised): from 20 s (bands at 26 k-points) to 34 s (bands at 11 k-points) on 16 vCPUs (Intel Xeon), summing to 84 s.", "r²SCAN+rVV10 single point with band energies (8 atoms, 36 k-points, bands at 13 k-points, spin-polarised): 48 s on 4 vCPUs (Intel Xeon).", "r²SCAN+rVV10+SOC single point with band energies, 2 runs (8 atoms, 36 k-points): 70 s (bands at 13 k-points) and 6.3 min (with a search for the band edges over many further k-points) on 16 vCPUs (Intel Xeon).", "Together these used 3.1 vCPU-hours."]}}